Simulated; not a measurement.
{"step": "CH3CH* → CH3C* + H*", "face": "Rh(111)", "about": "Part of a network of reactions for the thermal atomic layer deposition of Rh on itself. The slab was cut from the crystal at rev-vdW-DF2's lattice (a = 3.811 Å), and is 6.6 Å thick, with its lowest 50% of atoms held. In rev-vdW-DF2's tests of this slab with Cl, CO and an adatom, a finer k-mesh than the energies' moved an energy of adsorption by up to 0.01 eV (0.6%), a wider cell (where the site was the same) by 0.04 eV (2.1%), and more held layers by 0.06 eV (3.0%), where the percentages are of those energies' mean size. The clean slab has no moment in rev-vdW-DF2, but r²SCAN+rVV10 has a magnetic state that is 3 meV an atom lower, which isn't used.", "method": "Plane-wave PAW DFT in our DFT code. rev-vdW-DF2 made the structures and vibrations, from starts that learned potentials proposed, and r²SCAN+rVV10, optB88-vdW and RPBE are single points on those structures. optB88-vdW is close kin to rev-vdW-DF2, so their agreement shows little, and RPBE has no dispersion, so it binds large fragments too weakly. A star marks what is adsorbed. Each fragment is alone in its cell on a clean face, where a film that grows is crowded and rough. Energies are electronic, with no zero-point energy unless they say so. The slab is Rh64, with its lowest 32 atoms held, in a cell of 1.01 nm² by 22.5 Å, with a dipole correction. Its k-mesh is 2×2 shifted for structures and 3×3 shifted for energies, which are extrapolated from a Gaussian smearing of 0.2 eV. Each energy had a search for lower electronic states. rev-vdW-DF2's also tested for a magnet, and the other methods have spin only where it found one. Wavenumbers are with the slab held still, so by the reduced mass the stretch of a bond to one of its atoms is too low, by up to about half where that atom is much the lighter. Reactants and products are each at their lowest found, and apart, from runs that aren't among those timed here. Atoms count as bonded within 1.22 times the sum of their covalent radii plus 0.1 Å, and hollows of different stacking aren't told apart.", "search": "The learned potential PET-MAD began 18 scans and 40 guesses with the bonds half made, and refined the lowest, which it also tried at 24 other places. Another learned potential climbed from 32 copies of the lowest tops. DFT tried 2 of the lowest paths, and a lower one may exist. Moves between sites and conformers are taken to be faster than the step. One calculator jumped between all these structures, which is the likely cause of any warning on its trajectory's energy.", "known_errors": ["Against 15 barriers of small molecules on Ru, Rh, Ir and NiAl, derived from measurements (three are those of functionals that match molecular beams, one of them RPBE), the mean absolute error was 0.41 eV (46% of the mean size) in rev-vdW-DF2, 0.50 (55%) in r²SCAN+rVV10, 0.35 (39%) in optB88-vdW and 0.16 (18%) in RPBE. On average rev-vdW-DF2 put the 7 from the gas 0.56 eV (77%) too low, the 5 splittings on the surface 0.29 eV (31%) too low and the 3 recombinations 0.28 eV (22%) too high. In rev-vdW-DF2, 29 differences between them of over 0.2 eV (0.87 on average) were 58% off, and 86% had the right sign. So rev-vdW-DF2 missed our pass mark (0.2 eV and 25%, with differences under 50% off and 85% right in sign). RPBE met it. Trends between faces are barely tested. No measured case had a halogen, a precursor or a large ligand, or was on Mo or a silicide.", "A random 162 steps were searched again on PET-MAD alone, about three times as hard and from another seed. In rev-vdW-DF2 its top was over 0.1 eV lower (about 14% of a typical barrier) in 24, and that much higher in 11. Only 10 of the lower ones were converged saddles that lead to the products, and those were at most 0.5 eV lower.", "As a test of the program alone, VASP made r²SCAN+rVV10 single points on the same structures for 1099 steps of smaller fragments without spin. Its barriers differed from our DFT code's by a mean 0.004 eV (0.6% of their mean size), and by at most 0.03."], "outcome": "The top is a saddle that was converged on DFT's forces, with a negative curvature along its mode. DFT relaxations from its two sides gave the structures before and after it. Those could stop at 0.05 eV/Å, so either may be a shelf and no true minimum.", "top_above_the_reactants_eV": {"rev-vdW-DF2": 0.02, "r²SCAN+rVV10": 0.01, "optB88-vdW": 0.03, "RPBE": 0.02, "range": "0.02 eV, of values near zero (0.02 eV without RPBE)"}, "reaction_energy_eV": {"rev-vdW-DF2": -0.79, "r²SCAN+rVV10": -0.84, "optB88-vdW": -0.76, "RPBE": -0.74, "range": "0.10 eV, 13% of their mean size (0.08 eV without RPBE)", "signs": "agree"}, "rates": {"about": "By transition-state theory, at kT/h over the highest in free energy of the top and the two sides, with no tunnelling, diffusion or count of equivalent paths. Where two fragments meet, a constant is per site, and is to be multiplied by both coverages. The adsorbate's atoms vibrate harmonically on a rigid slab, with imaginary modes and those under 50 cm⁻¹ raised to that, which understates the entropy of what is loosely bound.", "°C": [200, 300, 400], "forward": {"rev-vdW-DF2_zero_point_change_to_the_top_eV": -0.06, "rev-vdW-DF2_prefactor_over_the_top_at_300_°C_per_s": "5.3e+12", "log10_rate_constant_per_s": {"rev-vdW-DF2": [13.0, 13.1, 13.1], "r²SCAN+rVV10": [13.0, 13.1, 13.1], "optB88-vdW": [13.0, 13.0, 13.0], "RPBE": [13.0, 13.1, 13.1], "range": [0.0, 0.1, 0.1], "range_without_RPBE": [0.0, 0.1, 0.1]}}, "backward": {"rev-vdW-DF2_zero_point_change_to_the_top_eV": 0.0, "rev-vdW-DF2_prefactor_over_the_top_at_300_°C_per_s": "6.1e+12", "log10_rate_constant_per_s": {"rev-vdW-DF2": [4.0, 5.7, 6.8], "r²SCAN+rVV10": [3.4, 5.2, 6.4], "optB88-vdW": [4.3, 5.8, 6.9], "RPBE": [4.5, 6.1, 7.1], "range": [1.1, 0.9, 0.7], "range_without_RPBE": [0.9, 0.6, 0.5]}}}, "in_rev-vdW-DF2": {"apart": {"CH3CH*": "C to 3 Rh; H to 1 Rh", "CH3C*": "C to 3 Rh", "H*": "H to 3 Rh"}, "along_the_path": {"before": {"eV_against_the_top_on_the_structures_mesh": -0.01, "parting_C1–H2_Å": 1.25, "bonded": "C to 3 Rh; H to 1 Rh"}, "top": {"eV_against_the_top_on_the_structures_mesh": 0.0, "parting_C1–H2_Å": 1.41, "bonded": "C to 3 Rh; H to 1 Rh"}, "after": {"eV_against_the_top_on_the_structures_mesh": -0.75, "parting_C1–H2_Å": 3.15, "bonded": "C to 3 Rh; H to 3 Rh"}}, "at_the_top": {"bonds_to_the_slab_Å": {"C1–Rh(s)": [2.01, 2.02, 2.1], "H2–Rh(s)": [1.64]}, "own_bonds_Å": {"C1–C3": 1.51, "C3–H4": 1.1, "C3–H5": 1.1, "C3–H6": 1.1}, "bader_charge_e": -0.17, "bader_charges_e": {"C1": -0.31, "H2": 0.01, "C3": 0.04, "H4": 0.04, "H5": 0.03, "H6": 0.03}, "work_function_eV": {"clean": 5.43, "with_it": 4.91}, "d_band_centre_of_the_bonded_atoms_when_clean_eV": -1.77, "largest_move_of_a_slab_atom_Å": 0.12, "wavenumbers_cm-1": "351i 119 177 224 340 364 479 569 956 990 1051 1330 1403 1404 1931 2910 2973 3002", "structure_Å": "C1 0.00 0.00 1.41; H2 -1.19 0.69 1.72; C3 0.37 -0.21 2.86; H4 1.32 -0.77 2.93; H5 0.49 0.75 3.38; H6 -0.41 -0.79 3.38; Rh(s) -0.05 -1.52 0.10; Rh(s) -1.43 0.82 0.11; Rh(s) 1.29 0.81 0.10"}}, "run_times": ["a search for a fragment's poses with the learned potential PET-MAD (70 atoms): 148 s on 16 vCPUs (AMD EPYC).", "a search for a step's saddles with the learned potential PET-MAD (70 atoms): 339 s on 16 vCPUs (AMD EPYC).", "rev-vdW-DF2 search for a saddle and its ends in our DFT code, with the learned potential PET-MAD choosing the steps (70 atoms): 437 s on 16 vCPUs (AMD EPYC).", "rev-vdW-DF2 relaxation of a slab in our DFT code (64 atoms): 27 s on 16 vCPUs (AMD EPYC).", "rev-vdW-DF2 single point on a slab in our DFT code, with a search for lower electronic states, 3 runs (64 to 70 atoms): 21 to 254 s each on 16 vCPUs (AMD EPYC).", "r²SCAN+rVV10 single point on a slab in our DFT code, with a search for lower electronic states, 2 runs (64 to 70 atoms): 103 to 137 s each on 16 vCPUs (AMD EPYC).", "optB88-vdW single point on a slab in our DFT code, with a search for lower electronic states, 2 runs (64 to 70 atoms): 43 to 47 s each on 16 vCPUs (AMD EPYC).", "RPBE single point on a slab in our DFT code, with a search for lower electronic states, 2 runs (64 to 70 atoms): 26 to 36 s each on 16 vCPUs (AMD EPYC).", "searches for saddles and their ends with a learned potential, and not DFT (70 atoms): 26 s on one shared H100.", "rev-vdW-DF2 force constants of an adsorbate by finite differences in our DFT code (70 atoms): 419 s on 16 vCPUs (AMD EPYC)."]}